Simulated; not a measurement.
{"film": "Co", "face": "Co(0001)", "precursor": "CoCp(CO)2", "co_reactants": ["H2O2"], "abbreviations": {"CpH": "cyclopentadiene, C5H6", "Cp": "cyclopentadienyl, C5H5"}, "about": "A calculated cycle of thermal atomic layer deposition (ALD), in growth on one face of the film itself, so it says nothing of nucleation on another material. Its values are calculated, and use a measurement only where they say so. The precursor and the process may never have been tried, and volatility wasn't calculated. * marks an adsorbed species, (g) a gas and (s) a solid. Formulas show which atoms are joined, and no multiple bonds.", "caveat": "In rev-vdW-DF2's tests of this slab with Cl, CO and an adatom, a finer k-mesh than the energies' moved an energy of adsorption by up to 0.02 eV (1.2%), a wider cell (where the site was the same) by 0.01 eV (0.7%), and more held layers by 0.02 eV (0.9%), where the percentages are of those energies' mean size. r²SCAN+rVV10 makes the clean slab a stronger magnet than rev-vdW-DF2 does (1.80 μB an atom against 1.67), and can stand apart on it: counted from CH₄ and H₂, it puts a C atom 0.67 eV higher, against at most 0.13 on the pure metals without spin.", "series": ["Thermal ALD on Co(0001) with H2O2, in which the metal's precursor changes", "Thermal ALD on Co(0001) from CoCp(CO)2, in which the co-reactant changes", "Thermal ALD from CoCp(CO)2 and H2O2, in which the film or its face changes"], "conditions": "CoCp(CO)2 at 10 Pa for 2 s, then H2O2 at 100 Pa for 10 s, each followed by 5 s in vacuum.", "method": {"slab": "The slab was cut from the crystal at rev-vdW-DF2's lattice (a = 2.478, c = 4.003 Å), and is 6.0 Å thick, with its lowest 50% of atoms held. It's a magnet in rev-vdW-DF2, with up to 1.7 μB on an atom, and the learned potentials that proposed its structures take no spin.", "dft": "Plane-wave PAW DFT in our DFT code. Each adsorbed fragment and each step was calculated alone on a slab about 11 to 14 Å wide. Learned potentials proposed poses and paths, and rev-vdW-DF2 gave the structures and the adsorbates' harmonic vibrations. r²SCAN+rVV10, optB88-vdW and RPBE are single points on those. optB88-vdW is close kin to rev-vdW-DF2, so their agreement shows little. RPBE has no dispersion, and can leave a molecule unbound on those structures, which acts as a false barrier to its landing, so its kinetics means little for bulky precursors.", "network": "The steps were listed by rule: the loss of each ligand, the scissions of small fragments, chosen transfers of H and of ligands, and the ways to volatile products. A step outside that list may be faster. A metal complex or silane that any of our cycles doses is taken only in the pose in which it lands, even where a step makes it on the face. Some have a form that is lower by 0.2 to about 2 eV, so such a step can be far too slow. A larger ligand breaks down only by the one or two routes that a rough search with the learned potential PET-MAD found easiest, and takes H in one order. That choice matters: for one Ru precursor, adding other cycles' carbon fragments cut the growth 7 to 600 times, and the precursor's own deposition thousands of times.", "rates": "Harmonic transition-state theory, on the adsorbates' own modes less a saddle's lowest, with those under 50 cm⁻¹ raised to that, and ideal gases with their full entropy. There's no tunnelling, and equivalent paths count once. Diffusion and a molecule's landing in its adsorbed state are assumed to have no barrier. An atom joins or leaves a solid, with no barrier, as a bare adatom. On a flat face a lone one usually lies well above the solid, so the last ligand may leave more easily at a real step or island. A metal atom can also do so with one of the face's O, as at a kink, and in a further run with one halogen. Either can give etching, which may or may not be real. Where DFT's layers of a compound film's own elements, or of Al or Zn, gather into islands, atoms also pass straight between those and the solids, which can speed etching as well as growth, though a step's values are a lone adatom's. Other atoms first have to leave theirs.", "simulation": "Our own mean-field rate equations, with 15 sites a nm² and nothing fitted to measurements, ran from the clean face for up to 100 cycles. Residues can go on building up for thousands, so even a growth that isn't marked as still changing may later fall, or stop. By-products never return, one with a metal, Si or B but no C or H leaves no faster than its vapour pressure in that functional allows (where it isn't also a reactant, and the calculated solids and 100 Pa of O2 can make it up; RPBE's is often many powers of ten above the others', and can give false etching), and the face keeps its structure. In a cycle, residues stay on top and block the face, and a solid that their chemical potentials favour is only noted. The precursor was also run by itself, on the steps that all its cycles on this face share, and once more with its metal's carbides, nitrides, oxides and phosphides free to grow and one atomic layer of the film within reach. Any carbon of its own can also become graphite, with no barrier, in a third such run, and in no other. In those three its own O, and its N except on a nitride, are crowded as its other fragments are. No other solid has a surface of its own, so the model can miss the growth of an oxide that ends a real window. The cycles ended sooner only where they repeated exactly, or were very slow to integrate. Any others are marked as still changing if their deposit varied by over 5% plus 0.005 atoms a nm² in the last 30, unless they swing. A swing's mean can depend on the time steps. Bare foreign adatoms that are under 1e-20 a site name no solid, unless the face also holds islands of them, or bare carbon chains.", "crowding": "A fragment's binding weakens as in DFT's layers of it, or of one with the same two or more atoms other than H, and steeply beyond the densest, which a small cell can make too sharp for a large ligand. Any other, and NH3, is raised by the layer's spreading pressure times its van der Waals footprint, and if it's volatile by at most its binding. Any attraction in DFT's layers is left out, unless single atoms gather into islands. A gas with a calculated vapour pressure counts as volatile above 1e-4 Pa, a sharp switch that can itself start or stop the growth. Only this cycle's own layers lend their curves, so another cycle on this face may crowd the same fragment differently. A molecule that may lie on top of the layer takes almost no room, so one that evaporates slowly can pile up past a layer. A metal complex's saddle is raised as its reactants are, and any other by the mean of its two sides. There are no hydrogen bonds between unlike species, so NH3 and H2O are hindered too much. In 5678 of our rev-vdW-DF2 calculations of a fragment or a saddle in a layer of another, made after this rule was chosen, the mean rise was 0.52 eV, and 0.80 eV by this rule, whose mean error was 0.50 eV (77% of the rises' mean size). 40% of those layers were of O, CO, Cl or F, and 75% on pure metals. A full layer can jam, since a step's products need their whole size in it, which can give a false lack of growth. Growth can be very sensitive to those sizes: making one residue 7% smaller cut one cycle's a hundredfold, and giving fragments that differ only in H their own sizes, in place of one, moved some onsets by over 200 K, in several functionals alike. The model also assumes that H crowds only H, that bare metal atoms crowd only each other, that a co-reactant's own O, N, halogen, Si, B, Al or Zn species crowd only each other (but for O beside a halide or oxide precursor), and that all the rest crowd each other. In DFT's layers those groups do crowd each other. The assumption stands in for a real layer's defects and for reactions on top of it, so the groups' amounts can add up to more than a real face holds. One further run has a single group. Where a layer was calculated in two cells, and its lone fragment binds more strongly in the wider one than in the narrower, that gain is left out, as is any smaller repulsion."}, "checks_against_measurements": ["This model missed our pass mark against published processes (70% of each outcome right, and temperatures within 50 K, better than guessing their median and 75% in order). So did an earlier version, whose cases guided its changes. It ran at its own doses, on flat faces, and is fitted to no case, but wasn't built blind to any. Growth counted, self-limited or not, at any temperature that the paper tried, unless one foreign solid stayed favoured. The figures are rev-vdW-DF2's. Its new cases are too few for a pass. Of 6 processes that grew the metal, it grew it in 3, but all of those are just old cases with one more dose. In 6 that grew an oxide or a nitride, it grew no metal, but nothing else either. For 7 precursors, its temperatures of decomposition were a mean 219 K from the published ones (42% of the absolute temperature; +162 K with its sign), or 120 K (23%; +40 K) if their carbon can become graphite, against 85 K for guessing their median. Many of the published ones are only upper bounds, and one is disputed. On the old cases, which are no test of the changes, it grew the metal in 19 of the 24 that did (RPBE in 4, and rev-vdW-DF2 in 2 if every adsorbate crowds every other), and wrongly in 3 of the 11 that didn't. It was off by 78 K (16%; +58 K) in 18 lowest reported temperatures of growth, against 47 K for guessing, and by 267 K (50%; +255 K) in 8 of decomposition, or 126 K (24%; +37 K) with graphite, against 86 K. Temperatures outside 50 to 650 °C count as those ends, and without graphite 9 of the 15 precursors didn't decompose below 650 °C. Most of the processes that grew the metal burn the ligands of Ru, Rh or Ir, and none confirms the model's growth from a chloride, or of a silicide or an aluminide.", "The model also missed our pass mark on published processes for Co, Cu, Ni, Pt, W and four nitrides, with no silicide or aluminide among them. They were listed beforehand, but the model was then changed after runs on closely related cycles, and a few weren't calculated. In rev-vdW-DF2 it grew the metal in 13 of 15 that did (7 if every adsorbate crowds every other, and 4 in RPBE), though two of those were only a Cu precursor's own decomposition. The count stayed at 13 until more of nitrogen's steps were added, which made it 14, but that came after these results had been seen, so the gain is no test. It grew the metal in just 2 of 12 more that had been set aside as poorer tests. It grew a conducting nitride in 2 of 10 that did, and only from 450 °C. Of 28 that gave an oxide, another nitride or nothing, it wrongly grew the conductor in 11 (4 with that crowding), and nothing in 14. With O₂ or O₃ as the only co-reactant, all 12 processes of Co, Cu, Ni and W really gave oxides, but it gave the metal in 7. It was off by a mean 122 K (23% of the absolute temperature; +89 K with its sign) in 11 lowest reported temperatures of growth, most of all on the nitrides, against 79 K for guessing their median. In 11 temperatures of decomposition, many only bounds and none on Cu or Ni, it was off by 264 K (51%; +264 K), or 135 K (26%; +84 K) with graphite, against 66 K. Those figures count as 650 °C the 2 that didn't grow below that, and the 7 that didn't decompose (1 with graphite).", "Against the tabulated enthalpies of 26 whole reactions of 12 precursors (halides, carbonyls and RuO₄), for each molecule of precursor, the mean absolute error was 1.57 eV (47% of the mean size) in rev-vdW-DF2, 1.59 (47%) in r²SCAN+rVV10, 1.94 (57%) in optB88-vdW and 1.76 (52%) in RPBE. Every one was too far uphill in every method, so the methods' spread doesn't show this error. VASP repeated three of them in all but RPBE, and was a further 0.05 to 0.36 eV uphill (2% to 13% of the error). In rev-vdW-DF2, 93 differences between them of over 0.3 eV (5.1 on average) were 15% off, and 95% had the right sign. So rev-vdW-DF2 missed our pass mark (0.5 eV and 15%). For 3 that burn two precursors' ligands, the mean absolute error was 5.53 eV (8.9% of the mean size) in rev-vdW-DF2, 4.46 (7.1%) in r²SCAN+rVV10, 5.67 (9.1%) in optB88-vdW and 4.88 (7.8%) in RPBE. So rev-vdW-DF2 missed our pass mark (the same).", "Against 15 barriers of small molecules on Ru, Rh, Ir and NiAl, derived from measurements (three are those of functionals that match molecular beams, one of them RPBE), the mean absolute error was 0.41 eV (46% of the mean size) in rev-vdW-DF2, 0.50 (55%) in r²SCAN+rVV10, 0.35 (39%) in optB88-vdW and 0.16 (18%) in RPBE. On average rev-vdW-DF2 put the 7 from the gas 0.56 eV (77%) too low, the 5 splittings on the surface 0.29 eV (31%) too low and the 3 recombinations 0.28 eV (22%) too high. In rev-vdW-DF2, 29 differences between them of over 0.2 eV (0.87 on average) were 58% off, and 86% had the right sign. So rev-vdW-DF2 missed our pass mark (0.2 eV and 25%, with differences under 50% off and 85% right in sign). RPBE met it. Trends between faces are barely tested. No measured case had a halogen, a precursor or a large ligand, or was on Mo or a silicide.", "Against 9 binding energies of H, O and small molecules on Ru, Rh and Ir, derived from measurements, the mean absolute error was 0.33 eV (29% of the mean size) in rev-vdW-DF2, 0.49 (43%) in r²SCAN+rVV10, 0.33 (29%) in optB88-vdW and 0.29 (25%) in RPBE. In rev-vdW-DF2, all of them were too strong. RPBE's error is mostly that of NH₃ and two alkanes, which it binds too weakly or not at all. In rev-vdW-DF2, 7 differences between them of over 0.2 eV (0.61 on average) were 25% off, and 100% had the right sign. So rev-vdW-DF2 missed our pass mark (0.2 eV and 25%, with differences under 50% off and 85% right in sign). Trends between faces are barely tested. No measured case had a halogen, a precursor or a large ligand, or was on Mo or a compound."], "this_network": {"fragments": 83, "steps": {"with a saddle": 136, "with no saddle on their lowest proposed path": 2, "with an estimated top": 8, "dropped, since a fragment of theirs falls apart by itself": 2}, "layers": 12}, "how_steps_are_given": "Each functional's list is the reaction energy and the barrier (electronic, in eV), and log10 of the rate constant per second at 200, 300 and 400 °C. All are for the bare face, and count from reactants that lie apart, so crowding changes them. A rate is the constant times each reactant's coverage, and a landing's is for one site at its dose's pressure. The bonds and the prefactor are rev-vdW-DF2's, and the prefactor goes with the electronic barrier at 300 °C. The lists of fastest steps rank only scissions, chosen transfers and desorption, and not additions or most other reverse steps, which may be faster.", "cycle": {"simulation": "rev-vdW-DF2's at 350 °C", "outcome": "self-limited growth", "its last cycle's balance for each Co atom, to two figures, without traces but with side reactions, which an endless supply of gas can make huge": "CoCp(CO)2(g) + 5.3 H2O2(g) → Co(s) + 5.4 CO2(g) + 1.4 CO(g) + 7.3 H2(g) + 0.42 H2O(g)", "route": "One closed route along that cycle's net flows, for one unit of Co. Others run beside it, so its net reaction needn't be the balance.", "net": {"reaction": "CoCp(CO)2(g) + 6 H2O2(g) → Co(s) + 7 CO2(g) + 17/2 H2(g)", "electronic energy, and free energy at 200, 300 and 400 °C with each gas at 1 bar, in eV": {"rev-vdW-DF2": [-16.51, -22.65, -23.6, -24.57], "r²SCAN+rVV10": [-16.73, -22.87, -23.82, -24.79], "optB88-vdW": [-16.83, -22.97, -23.93, -24.89], "RPBE": [-17.27, -23.41, -24.36, -25.33]}, "agreement": "The functionals agree on the sign at 300 °C, where they differ by up to 0.76 eV, or 3% of its mean size.", "by_other_methods": {"about": "Enthalpy at 298 K, partly from measurement. The gases and the solid's free atoms are in each method, in Gaussians, with rev-vdW-DF2's vibrations. The atoms condense by their elements' measured enthalpies of sublimation (CRC Handbook, 2000), and a compound forms from its elements in rev-vdW-DF2. It has no spin–orbit coupling, whose lowering of a heavy atom would put deposition further downhill. No rate or simulation uses it. Against the tabulated enthalpies of 12 reductions of gaseous halides and oxides by H₂, the mean absolute error was 0.46 eV (20% of the mean size) in ωB97M-V, 0.55 (23%) in ωB97M(2) and 0.35 (15%) in CCSD(T). So ωB97M-V missed our pass mark (0.5 eV and 15%). On the 26 reactions by which the slabs' methods were checked, the mean absolute error was 0.72 eV (21% of the mean size) in ωB97M-V, 0.85 (25%) in ωB97M(2) and 0.32 (9.4%) in CCSD(T). On the 3 that burn ligands, the mean absolute error was 1.68 eV (2.7% of the mean size) in ωB97M-V, 1.68 (2.7%) in ωB97M(2) and 0.32 (2.1%) in CCSD(T) (on the 1 that gave a value). No scored case had Rh or Ir. The double hybrid ωB97M(2) can break down on Ni and Co complexes: it gives 4.0 eV for Ni(CO)4 → Ni + 4 CO, over twice CCSD(T)'s 1.9. No scored case had Co.", "enthalpy_at_25_°C_eV": {"ωB97M-V": -18.84, "ωB97M(2)": -16.39}}}, "doses": [{"dose": "CoCp(CO)2", "sum": "CoCp(CO)2(g) + 2 O* → Co(s) + CCHCC* + 2 CO2(g) + 2 H2(g) + C*", "steps": [{"step": "CoCp(CO)2(g) → CoCp(CO)2*", "rev-vdW-DF2": [-2.57, 0.0, 3.8, 3.7, 3.7], "r²SCAN+rVV10": [-2.7, 0.0, 3.8, 3.7, 3.7], "optB88-vdW": [-2.45, 0.0, 3.8, 3.7, 3.7], "RPBE": [-0.46, 0.0, 2.6, 1.9, 1.4]}, {"step": "CoCp(CO)2* → CoCp(CO)* + CO*", "rev-vdW-DF2": [-0.28, 0.16, 11.4, 11.7, 11.9], "r²SCAN+rVV10": [-0.15, 0.21, 10.9, 11.3, 11.5], "optB88-vdW": [-0.33, 0.13, 11.7, 12.0, 12.1], "RPBE": [-0.56, 0.12, 11.9, 12.1, 12.2], "bonds_at_the_saddle": "Co–C 2.24 Å", "log10_prefactor": 13.1}, {"step": "CoCp(CO)* → Co(Cp)* + CO*", "rev-vdW-DF2": [0.2, 0.35, 9.2, 9.9, 10.4], "r²SCAN+rVV10": [0.2, 0.41, 8.5, 9.3, 9.9], "optB88-vdW": [0.16, 0.29, 9.8, 10.4, 10.8], "RPBE": [0.03, 0.27, 10.1, 10.6, 11.0], "bonds_at_the_saddle": "Co–C 2.51 Å", "log10_prefactor": 13.0}, {"step": "Co(Cp)* → Co* + (Cp)*", "rev-vdW-DF2": [0.11, 0.52, 7.3, 8.1, 8.6], "r²SCAN+rVV10": [0.1, 0.55, 7.0, 7.9, 8.5], "optB88-vdW": [0.24, 0.66, 5.8, 6.9, 7.6], "RPBE": [1.23, -0.3, 1.8, 3.3], "bonds_at_the_saddle": "Co–C 2.63 Å", "log10_prefactor": 12.6}, {"step": "(Cp)* → CHCHCHCHCH*", "rev-vdW-DF2": [0.26, 0.79, 4.8, 6.2, 7.1], "r²SCAN+rVV10": [0.16, 0.94, 3.3, 4.9, 6.0], "optB88-vdW": [0.36, 0.86, 4.1, 5.6, 6.6], "RPBE": [0.47, 0.93, 3.3, 4.9, 6.1], "bonds_at_the_saddle": "C–C 2.02 Å", "log10_prefactor": 13.1}, {"step": "CHCHCHCHCH* → CHCHCHCHC* + H*", "rev-vdW-DF2": [-0.18, 0.32, 10.5, 11.0, 11.4], "r²SCAN+rVV10": [0.11, 0.69, 6.6, 7.8, 8.6], "optB88-vdW": [-0.21, 0.32, 10.5, 11.0, 11.4], "RPBE": [-0.18, 0.37, 10.0, 10.6, 11.0], "bonds_at_the_saddle": "C–H 1.63 Å", "log10_prefactor": 13.9}, {"step": "CHCHCHCHC* → CHCHCCHC* + H*", "rev-vdW-DF2": [0.07, 0.57, 8.5, 9.3, 9.9], "r²SCAN+rVV10": [0.12, 0.66, 7.5, 8.5, 9.2], "optB88-vdW": [0.15, 0.66, 7.5, 8.5, 9.2], "RPBE": [0.22, 0.74, 6.7, 7.8, 8.6], "bonds_at_the_saddle": "C–H 1.63 Å", "log10_prefactor": 14.3}, {"step": "CHCHCCHC* → CHCCHC* + CH*", "rev-vdW-DF2": [0.11, 1.13, 1.8, 3.9, 5.3], "r²SCAN+rVV10": [0.35, 1.35, -0.5, 1.9, 3.6], "optB88-vdW": [0.16, 1.21, 1.0, 3.2, 4.7], "RPBE": [0.17, 1.21, 0.9, 3.1, 4.7], "bonds_at_the_saddle": "C–C 1.97 Å", "log10_prefactor": 13.8}, {"step": "CHCCHC* → CCHCC* + H*", "rev-vdW-DF2": [0.37, 1.17, 2.4, 4.4, 5.8], "r²SCAN+rVV10": [0.25, 1.31, 0.9, 3.1, 4.7], "optB88-vdW": [0.38, 1.19, 2.2, 4.2, 5.6], "RPBE": [0.41, 1.26, 1.5, 3.6, 5.1], "bonds_at_the_saddle": "C–H 1.69 Å", "log10_prefactor": 14.7}, {"step": "CO* + O* → CO2*", "times": "2", "rev-vdW-DF2": [1.2, 1.43, -2.2, 0.5, 2.4], "r²SCAN+rVV10": [1.07, 1.16, 0.7, 2.8, 4.4], "optB88-vdW": [1.15, 1.41, -2.0, 0.6, 2.5], "RPBE": [0.49, 1.3, -0.8, 1.6, 3.3], "bonds_at_the_saddle": "O–C 1.59 Å", "log10_prefactor": 13.0}, {"step": "CO2* → CO2(g)", "times": "2", "rev-vdW-DF2": [0.16, 0.16, 12.5, 12.6, 12.7], "r²SCAN+rVV10": [0.23, 0.23, 11.7, 12.0, 12.1], "optB88-vdW": [0.21, 0.21, 11.9, 12.1, 12.3], "RPBE": [-0.07, 0.0, 13.0, 13.1, 13.1], "log10_prefactor": 14.0}, {"step": "CH* → C* + H*", "rev-vdW-DF2": [0.28, 1.03, 3.3, 5.1, 6.3], "r²SCAN+rVV10": [0.4, 1.22, 1.3, 3.4, 4.9], "optB88-vdW": [0.33, 1.09, 2.7, 4.5, 5.9], "RPBE": [0.44, 1.2, 1.6, 3.6, 5.1], "bonds_at_the_saddle": "C–H 1.66 Å", "log10_prefactor": 14.2}, {"step": "2 H* → H2*, with no saddle by assumption", "times": "2", "note": "Many starts of H2* fell apart as they relaxed on the learned potential PET-MAD, so the simulation lets it split and rejoin with no saddle, beside any path that has one. DFT didn't test that.", "reaction_energy_eV": {"rev-vdW-DF2": 0.81, "r²SCAN+rVV10": 0.94, "optB88-vdW": 0.78, "RPBE": 0.78}}, {"step": "H2* → H2(g)", "times": "2", "rev-vdW-DF2": [0.29, 0.29, 11.6, 12.0, 12.3], "r²SCAN+rVV10": [0.34, 0.34, 11.0, 11.6, 11.9], "optB88-vdW": [0.22, 0.22, 12.4, 12.7, 12.9], "RPBE": [0.02, 0.02, 13.0, 13.1, 13.1], "log10_prefactor": 14.6}, {"step": "Co* → Co(s)", "reaction_energy_eV": {"rev-vdW-DF2": -1.03, "r²SCAN+rVV10": -0.95, "optB88-vdW": -0.98, "RPBE": -0.94}}]}, {"dose": "H2O2", "sum": "CCHCC* + 6 H2O2(g) + C* → 5 CO2(g) + 13/2 H2(g) + 2 O*", "steps": [{"step": "CCHCC* → CHC* + C2*", "rev-vdW-DF2": [0.23, 1.18, 1.1, 3.3, 4.8], "r²SCAN+rVV10": [0.07, 1.17, 1.2, 3.4, 4.9], "optB88-vdW": [0.24, 1.2, 0.9, 3.1, 4.6], "RPBE": [0.28, 1.25, 0.4, 2.7, 4.3], "bonds_at_the_saddle": "C–C 1.99 Å", "log10_prefactor": 13.7}, {"step": "H2O2(g) → H2O2*", "times": "6", "rev-vdW-DF2": [-0.57, 0.0, 5.1, 5.1, 5.1], "r²SCAN+rVV10": [-0.68, 0.0, 5.1, 5.1, 5.1], "optB88-vdW": [-0.6, 0.0, 5.1, 5.1, 5.1], "RPBE": [-0.05, 0.0, 2.9, 3.0, 3.1]}, {"step": "H2O2* → 2 OH*", "times": "6", "note": "Its top isn't a converged saddle, but is held where a learned potential's was.", "rev-vdW-DF2": [-4.02, 0.09, 12.9, 13.0, 13.1], "r²SCAN+rVV10": [-4.69, 0.17, 12.1, 12.4, 12.6], "optB88-vdW": [-4.03, 0.07, 13.0, 13.1, 13.1], "RPBE": [-3.54, 0.14, 12.4, 12.6, 12.8], "log10_prefactor": 13.8}, {"step": "C2* + OH* → CHC* + O*", "rev-vdW-DF2": [-0.79, 0.76, 6.1, 7.3, 8.1], "r²SCAN+rVV10": [-0.47, 0.78, 5.9, 7.1, 8.0], "optB88-vdW": [-0.78, 0.79, 5.7, 7.0, 7.9], "RPBE": [-0.77, 0.75, 6.2, 7.4, 8.2], "bonds_at_the_saddle": "C–H 1.44 Å, H–O 1.24 Å", "log10_prefactor": 14.0}, {"step": "CHC* → CH* + C*", "times": "2", "rev-vdW-DF2": [0.49, 1.36, -1.0, 1.4, 3.2], "r²SCAN+rVV10": [1.23, 1.84, -6.2, -2.9, -0.5], "optB88-vdW": [0.47, 1.36, -1.1, 1.3, 3.1], "RPBE": [0.66, 1.48, -2.4, 0.3, 2.2], "bonds_at_the_saddle": "C–C 1.91 Å", "log10_prefactor": 13.3}, {"step": "OH* → H* + O*", "times": "11", "rev-vdW-DF2": [-0.31, 1.0, 4.2, 5.7, 6.8], "r²SCAN+rVV10": [-0.12, 1.14, 2.7, 4.5, 5.8], "optB88-vdW": [-0.29, 1.06, 3.6, 5.2, 6.4], "RPBE": [-0.24, 1.03, 3.9, 5.5, 6.6], "bonds_at_the_saddle": "O–H 1.31 Å", "log10_prefactor": 14.6}, {"step": "CH* + O* → HCO*", "times": "2", "rev-vdW-DF2": [0.82, 1.47, -2.3, 0.4, 2.4], "r²SCAN+rVV10": [0.61, 1.36, -1.2, 1.3, 3.1], "optB88-vdW": [0.83, 1.5, -2.7, 0.1, 2.1], "RPBE": [0.67, 1.46, -2.2, 0.5, 2.4], "bonds_at_the_saddle": "C–O 1.78 Å", "log10_prefactor": 13.3}, {"step": "HCO* → CO* + H*", "times": "2", "rev-vdW-DF2": [-1.08, 0.18, 11.8, 12.1, 12.3], "r²SCAN+rVV10": [-1.0, 0.28, 10.7, 11.2, 11.5], "optB88-vdW": [-1.05, 0.18, 11.8, 12.0, 12.3], "RPBE": [-1.19, 0.15, 12.1, 12.3, 12.5], "bonds_at_the_saddle": "C–H 1.12 Å", "log10_prefactor": 13.6}, {"step": "C* + O* → CO*", "times": "3", "rev-vdW-DF2": [-0.54, 1.74, -5.0, -1.8, 0.5], "r²SCAN+rVV10": [-0.79, 1.6, -3.5, -0.6, 1.5], "optB88-vdW": [-0.55, 1.76, -5.2, -1.9, 0.4], "RPBE": [-0.97, 1.66, -4.1, -1.0, 1.1], "bonds_at_the_saddle": "C–O 1.80 Å", "log10_prefactor": 13.5}, {"step": "CO* + O* → CO2*", "times": "5", "values": "as above"}, {"step": "CO2* → CO2(g)", "times": "5", "values": "as above"}, {"step": "2 H* → H2*, with no saddle by assumption", "times": "13/2", "values": "as above"}, {"step": "H2* → H2(g)", "times": "13/2", "values": "as above"}]}]}, "competing_reactions": {"fastest_steps_of_each_reactant_and_ligand": {"CoCp(CO)2*": [{"step": "CoCp(CO)2* → CoCp(CO)* + CO*", "values": "as above"}, {"step": "CoCp(CO)2* → Co(cyclo[CCHCHCHCH])(CO)2* + H*", "rev-vdW-DF2": [-0.09, 0.84, 5.9, 7.3, 8.2], "r²SCAN+rVV10": [-0.01, 0.93, 5.1, 6.5, 7.6], "optB88-vdW": [0.01, 0.95, 4.8, 6.3, 7.4], "RPBE": [0.47, 1.12, 3.0, 4.9, 6.1], "bonds_at_the_saddle": "C–H 1.59 Å", "log10_prefactor": 14.7}, {"step": "CoCp(CO)2* + O* → CoCp(CO)* + CO2*", "note": "Its top isn't a converged saddle, but is held where a learned potential's was.", "rev-vdW-DF2": [0.91, 0.94, 3.2, 5.0, 6.2], "r²SCAN+rVV10": [0.93, 0.93, 4.6, 6.2, 7.3], "optB88-vdW": [0.82, 0.89, 3.7, 5.4, 6.6], "RPBE": [-0.07, 0.63, 6.5, 7.7, 8.6], "log10_prefactor": 13.3}, {"step": "CoCp(CO)2* → CoCp(CO)2(g)", "rev-vdW-DF2": [2.57, 2.57, -8.3, -3.6, -0.3], "r²SCAN+rVV10": [2.7, 2.7, -9.7, -4.7, -1.3], "optB88-vdW": [2.45, 2.45, -7.0, -2.5, 0.6], "RPBE": [0.46, 0.46, 13.0, 13.1, 13.1], "log10_prefactor": 19.0}], "H2O2*": [{"step": "H2O2* → 2 OH*", "values": "as above"}, {"step": "H2O2* → H2O2(g)", "rev-vdW-DF2": [0.57, 0.57, 9.7, 10.6, 11.2], "r²SCAN+rVV10": [0.68, 0.68, 8.6, 9.7, 10.4], "optB88-vdW": [0.6, 0.6, 9.4, 10.3, 11.0], "RPBE": [0.05, 0.05, 13.0, 13.1, 13.1], "log10_prefactor": 15.6}, {"step": "H2O2* → OH* + H* + O*", "note": "Its top isn't a converged saddle, but is held where a learned potential's was. In DFT further bonds parted beyond its top. No minimum was found for OOH*, whose pieces stand for it.", "rev-vdW-DF2": [-4.33, 7.2, 8.2, 8.9], "r²SCAN+rVV10": [-4.82, 0.82, 6.0, 7.2, 8.1], "optB88-vdW": [-4.32, 0.76, 6.7, 7.8, 8.6], "RPBE": [-3.78, 0.8, 6.2, 7.4, 8.3], "log10_prefactor": 14.5}], "(Cp)*": [{"step": "(Cp)* → CHCHCHCHCH*", "values": "as above"}, {"step": "(Cp)* → cyclo[CCHCHCHCH]* + H*", "rev-vdW-DF2": [0.62, 1.12, 3.0, 4.9, 6.2], "r²SCAN+rVV10": [0.69, 1.36, 0.4, 2.7, 4.4], "optB88-vdW": [0.66, 1.16, 2.5, 4.5, 5.8], "RPBE": [0.69, 1.21, 2.0, 4.0, 5.5], "bonds_at_the_saddle": "C–H 1.81 Å", "log10_prefactor": 14.7}, {"step": "(Cp)* + O* → cyclo[CCHCHCHCH]* + OH*", "rev-vdW-DF2": [0.93, 1.4, -0.5, 1.8, 3.5], "r²SCAN+rVV10": [0.81, 1.21, 1.5, 3.5, 5.0], "optB88-vdW": [0.95, 1.45, -1.1, 1.4, 3.2], "RPBE": [0.93, 1.43, -0.8, 1.6, 3.3], "bonds_at_the_saddle": "C–H 1.54 Å, H–O 1.16 Å", "log10_prefactor": 14.2}], "CO*": [{"step": "CO* → CO(g)", "rev-vdW-DF2": [1.79, 1.79, -2.8, 0.4, 2.6], "r²SCAN+rVV10": [1.69, 1.69, -1.8, 1.2, 3.3], "optB88-vdW": [1.71, 1.71, -2.0, 1.0, 3.2], "RPBE": [1.22, 1.22, 3.2, 5.3, 6.8], "log10_prefactor": 16.1}, {"step": "CO* → C* + O*", "rev-vdW-DF2": [0.54, 2.28, -11.9, -7.7, -4.8], "r²SCAN+rVV10": [0.79, 2.39, -13.0, -8.7, -5.6], "optB88-vdW": [0.55, 2.31, -12.1, -7.9, -5.0], "RPBE": [0.97, 2.62, -15.5, -10.7, -7.3], "bonds_at_the_saddle": "C–O 1.80 Å", "log10_prefactor": 12.4}]}, "the_precursor_alone": {"about": "One dose and purge of the precursor on the clean face at 400 °C, in rev-vdW-DF2's simulation.", "gases_given_off_less_taken_up_per_nm2": {"CO(g)": 6.7, "H2(g)": 6.7, "CoCp(CO)2(g)": -3.4, "C2H2(g)": 0.14, "CpH(g)": 0.016}, "left_on_each_nm2": {"C*": 4.0, "CCHCC*": 3.1}, "one_of_its_routes": "CoCp(CO)2(g) → Co(s) + CCHCC* + 2 CO(g) + 2 H2(g) + C*", "steps": [{"step": "CoCp(CO)2(g) → CoCp(CO)2*", "values": "as above"}, {"step": "CoCp(CO)2* → CoCp(CO)* + CO*", "values": "as above"}, {"step": "CoCp(CO)* → Co(Cp)* + CO*", "values": "as above"}, {"step": "Co(Cp)* → Co* + (Cp)*", "values": "as above"}, {"step": "(Cp)* → CHCHCHCHCH*", "values": "as above"}, {"step": "CHCHCHCHCH* → CHCHCHCHC* + H*", "values": "as above"}, {"step": "CHCHCHCHC* → CHCHCCHC* + H*", "values": "as above"}, {"step": "CHCHCCHC* → CHCCHC* + CH*", "values": "as above"}, {"step": "CHCCHC* → CCHCC* + H*", "values": "as above"}, {"step": "CO* → CO(g)", "times": "2", "values": "as above"}, {"step": "CH* → C* + H*", "values": "as above"}, {"step": "2 H* → H2*, with no saddle by assumption", "times": "2", "values": "as above"}, {"step": "H2* → H2(g)", "times": "2", "values": "as above"}, {"step": "Co* → Co(s)", "values": "as above"}]}, "by_thermodynamics": {"about": "Each reactant's most favourable overall reaction by itself or with the film, whatever its rate, among the calculated solids and this network's gases, by rev-vdW-DF2's free energy at 300 °C.", "CoCp(CO)2": {"reaction": "CoCp(CO)2(g) → Co(s) + 19/4 C(s) + CO2(g) + 5/4 CH4(g)", "electronic energy, and free energy at 200, 300 and 400 °C with each gas at 1 bar, in eV": {"rev-vdW-DF2": [-3.09, -3.58, -3.67, -3.76], "r²SCAN+rVV10": [-3.39, -3.88, -3.97, -4.06], "optB88-vdW": [-3.12, -3.61, -3.7, -3.79], "RPBE": [-2.35, -2.84, -2.94, -3.02]}, "agreement": "The functionals agree on the sign at 300 °C, where they differ by up to 1.03 eV, or 29% of its mean size."}, "H2O2": {"reaction": "3/4 Co(s) + H2O2(g) → 1/4 Co3O4(s) + H2O(g)", "electronic energy, and free energy at 200, 300 and 400 °C with each gas at 1 bar, in eV": {"rev-vdW-DF2": [-3.06, -2.92, -2.89, -2.86], "r²SCAN+rVV10": [-3.66, -3.52, -3.49, -3.46], "optB88-vdW": [-3.24, -3.1, -3.07, -3.04], "RPBE": [-2.64, -2.51, -2.48, -2.44]}, "agreement": "The functionals agree on the sign at 300 °C, where they differ by up to 1.01 eV, or 34% of its mean size."}}, "decomposition_in_the_gas": {"method": "Single points in Gaussian bases in our DFT code, on PBE0-D3(BJ) structures, for the single steps that a search with the learned potential OrbMol-v2 found likeliest. Saddles have transition-state theory's rates, and bonds that break without one a ceiling, from rejoining at every collision. The rates are for 10 Pa of the vapour in 100 Pa of N2, and are forward ones alone, so less is lost where the products rejoin. Surfaces, chains and routes of several steps aren't counted, and can be far faster. Against 5 measured rates of silanes' and aluminium alkyls' eliminations at high pressure, the rates were off by a mean factor of 18.1 in ωB97M-V, 19.8 in PBE0-D3(BJ) and 86.0 in r²SCAN-D4. As free-energy barriers, in ωB97M-V, 8 differences between them of over 0.2 eV (0.68 on average) were 29% off, and 100% had the right sign. So ωB97M-V missed our pass mark (tenfold, with differences under 50% off and 85% right in sign). No transition metal's rate was checked, nor the slowing at low pressure. These rates aren't in the simulation.", "CoCp(CO)2": {"fastest_at_400_°C": "CoCp(CO)2 → CoCp(CO) + CO", "doubts": ["Some of these results are doubtful; see the notes after them."], "log10 of a ceiling on the calculated channels' forward rate per second at 200, 300 and 400 °C": {"ωB97M-V": [4.1, 5.4, 6.0], "PBE0-D3(BJ)": [2.8, 4.5, 5.5], "r²SCAN-D4": [-2.6, 1.0, 3.4], "ωB97M(2)": [-14.5, -8.8, -4.8], "CCSD(T)": [-1.1, 2.2, 4.2]}, "notes_on_the_results": {"doubts": ["The fastest channel, CoCp(CO)2 → CoCp(CO) + CO, needs a change of spin, so its real rate may be lower by many powers of ten.", "ωB97M-V's energy of CoCp(CO)2 → CoCp(CO) + CO is 66 kJ/mol below CCSD(T)'s 187 (both electronic), so the main value is unsure.", "The energy of CoCp(CO)2 → CoCp(CO) + CO by ωB97M(2) lies 108 kJ/mol outside the other functionals' 121 to 201 (all electronic). Either side may be wrong."]}}, "H2O2": {"fastest_at_400_°C": "H2O2 → 2 OH", "doubts": ["The total lacks H2O2 → H2 + O2, which has no rate but may be faster."], "log10 of a ceiling on the calculated channels' forward rate per second at 200, 300 and 400 °C": {"ωB97M-V": [-11.9, -8.1, -5.5], "PBE0-D3(BJ)": [-11.1, -7.5, -4.9], "r²SCAN-D4": [-10.5, -7.0, -4.5], "ωB97M(2)": [-12.1, -8.3, -5.6], "CCSD(T)": [-11.5, -7.8, -5.2]}}}}, "simulated_growth": {"about": "Simulated every 25 °C. Growth is the metal's atoms a nm² in the last cycle, and counts from 0.15. It's unlimited, as in chemical vapour deposition, if it's over 30 or if a dose of the precursor by itself still deposits over a quarter as much after 200 to 1,900 s of it, on the shared steps, which lack any traps or routes that this cycle's add. That deposit may then still be changing, by tenfold or more. What one reactant deposits otherwise is named at about that share, and etching is a net loss of the metal. Such rates assume an endless supply of gas. Self-limited growth needn't be saturated, since the cycle may clear the residues that stop a reactant by itself. A window is where growth is self-limited, the metal's share of the deposit is within 9 at.% of the film's, the precursor doesn't go on depositing with its residues, and no foreign solid is named. One is named only if it's favoured at the end of every dose (in unlimited growth, of the precursor's), among the elements and the incomplete set of compounds, nearly all binary, that were calculated. The face also has to hold over one atom a nm² of each of its foreign elements, even if only in whole ligands, so a solid may be favoured within a window too. Of several, the one that gains most for each of its atoms is named, though another may be more stable. Where the cycles swing, and no solid passes that test in all of them, one that passes it in over half of them is named. All four functionals put every checked deposition from a halide, a carbonyl or RuO4 too far uphill, by about half of its enthalpy's mean size, so a lack of growth, or etching, may be false even where they agree.", "doubt": "With no Hubbard U, rev-vdW-DF2 forms CoO from its elements with a static energy of -1.58 eV, 32% less in size than r²SCAN+rVV10's -2.33, so it may miss an oxide. The precursor's carbon has no sink in the model's main runs, so any that stays shuts the face, and limits the growth by assumption. A lack of deposition by the precursor alone, or a window's upper end, is therefore no sign that it's stable. In the other limit, if its carbon can also become graphite with no barrier, which may be too easy, the precursor alone first goes on depositing at 225 °C in rev-vdW-DF2. Only bare C atoms and chains become graphite, so any other fragments can jam the face, and delay that by over 100 K. At 275 °C in r²SCAN+rVV10; 275 °C in optB88-vdW the cycles don't settle, but swing, and their mean is given. Such swings need the model's uniform layer, and may not be real. Whether rev-vdW-DF2 has a window rests on which adsorbates are assumed to crowd each other.", "rev-vdW-DF2": {"outcomes": {"50 to 225 °C": "no growth of Co, with solid C favoured", "250 °C": "self-limited growth, with solid C favoured", "275 to 650 °C": "self-limited growth"}, "°C": [100, 150, 200, 250, 300, 350, 400], "Co in a cycle": [0, 0, 0.0058, 2.0, 3.6, 3.8, 3.7], "Co from the precursor alone, with no sink for its carbon": [0, 0, 0, 0, 0, 0, 0], "Co from the precursor alone, if its residues can form solids, and its carbon graphite, with no barrier": [0, 0, 0.018, 4.1, 6.5, 16, 150], "where_the_layer_swings_from_cycle_to_cycle_so_that_the_last_ones'_mean_is_given": "250 °C", "C left in broken ligands by its first dose": [9.5, 17, 17, 17, 16, 16, 16], "at_225_°C_where_the_cycles_give_no_growth": {"left_on_each_nm2": {"O*": 9.2, "CCHCC*": 3.4, "C*": 1.8, "CHCCHC*": 0.29}, "most_limiting_step": "C* + O* → CO*, in the dose and purge of H2O2. Its barrier on the bare face is 1.74 eV. Made ten times faster both ways, it raises the growth a few cycles later from 0.1 to 0.99, the most of 26 tried that pile up no residue. Over the last 20 of 200 more cycles the mean growth is 0.99 with that haste, and 0.1 without."}}, "r²SCAN+rVV10": {"outcomes": {"50 to 250 °C": "no growth of Co, with solid C favoured", "275 to 300 °C": "self-limited growth, with solid C favoured", "325 to 650 °C": "self-limited growth"}, "°C": [100, 150, 200, 250, 300, 350, 400], "Co in a cycle": [0, 0, 0, 0, 4.1, 4.3, 3.8], "Co from the precursor alone, with no sink for its carbon": [0, 0, 0, 0, 0, 0, 0], "Co from the precursor alone, if its residues can form solids, and its carbon graphite, with no barrier": [0, 0, 0, 0.029, 6.4, 10, 55], "where_the_layer_swings_from_cycle_to_cycle_so_that_the_last_ones'_mean_is_given": "275 °C", "C left in broken ligands by its first dose": [11, 18, 18, 18, 17, 17, 17], "at_250_°C_where_the_cycles_give_no_growth": {"left_on_each_nm2": {"O*": 7.1, "CCHCC*": 4.3}, "most_limiting_step": "H2O2* → 2 OH*, in the dose and purge of H2O2. Its barrier on the bare face is 0.17 eV. Made ten times faster both ways, it raises the growth a few cycles later from 0.0031 to 0.023, the most of 31 tried that pile up no residue. Over the last 20 of 200 more cycles the mean growth is 0.03 with that haste, and 0.0031 without."}}, "optB88-vdW": {"outcomes": {"50 to 225 °C": "no growth of Co, with solid C favoured", "250 °C": "self-limited growth, with solid C favoured", "275 °C": "self-limited growth", "300 to 325 °C": "self-limited growth, with solid Co3O4 favoured", "350 to 650 °C": "self-limited growth"}, "°C": [100, 150, 200, 250, 300, 350, 400], "Co in a cycle": [0, 0, 0, 1.1, 3.8, 4.1, 4.1], "Co from the precursor alone, with no sink for its carbon": [0, 0, 0, 0, 0, 0, 0], "Co from the precursor alone, if its residues can form solids, and its carbon graphite, with no barrier": [0, 0, 0, 0.14, 4.4, 17, 150], "where_the_layer_swings_from_cycle_to_cycle_so_that_the_last_ones'_mean_is_given": "275 °C", "C left in broken ligands by its first dose": [10, 17, 17, 17, 17, 16, 16], "at_225_°C_where_the_cycles_give_no_growth": {"left_on_each_nm2": {"O*": 10, "CCHCC*": 2.5, "CCHCHCHC*": 1.2, "C*": 0.14}, "most_limiting_step": "CHC* → C2* + H*, in the dose and purge of H2O2. Its barrier on the bare face is 1.25 eV. Made ten times faster both ways, it raises the growth a few cycles later from 0.017 to 0.039, the most of 25 tried that pile up no residue. Over the last 20 of 200 more cycles the mean growth is 0.062 with that haste, and 0.0094 without."}}, "RPBE": {"outcomes": {"50 °C": "no growth of Co", "75 to 250 °C": "no growth of Co, with solid C favoured", "275 to 325 °C": "self-limited growth, with solid C favoured", "350 to 650 °C": "self-limited growth"}, "°C": [100, 150, 200, 250, 300, 350, 400], "Co in a cycle": [0, 0, 0, 0, 0.46, 1.9, 2.5], "Co from the precursor alone, with no sink for its carbon": [0, 0.023, 0.014, 0.015, 0, 0, 0], "Co from the precursor alone, if its residues can form solids, and its carbon graphite, with no barrier": [0, 0.023, 0.014, 0.079, 0.82, 3.6, 32], "C left in broken ligands by its first dose": [0.02, 1.2, 10, 8.2, 7.4, 8.8, 9.8], "at_250_°C_where_the_cycles_give_no_growth": {"left_on_each_nm2": {"O*": 7.9, "CoO(Cp)*": 3.2}, "most_limiting_step": "The face is still slowly filling with C and O, of which the doses remove less than they bring."}}, "rev-vdW-DF2, if every adsorbate crowds every other": {"50 to 275 °C": "no growth of Co, with solid C favoured", "300 to 350 °C": "self-limited growth, with solid C favoured", "375 to 625 °C": "no growth of Co, with solid Co3O4 favoured", "650 °C": "self-limited growth"}}, "one_simulated_cycle": {"about": "Cycle 3 of rev-vdW-DF2's simulation at 350 °C, on each nm². Only the largest amounts are given.", "doses": [{"dose": "CoCp(CO)2", "gases_given_off_less_taken_up": {"H2(g)": 7.5, "CO(g)": 4.9, "CO2(g)": 4.4, "CoCp(CO)2(g)": -3.8, "C2H2(g)": 0.12, "CpH(g)": 0.11, "H2O(g)": 0.032}, "left_after_its_purge": {"C*": 4.8, "O*": 4.7, "CCHCC*": 2.9}}, {"dose": "H2O2", "gases_given_off_less_taken_up": {"H2O2(g)": -20, "H2(g)": 20, "CO2(g)": 16, "H2O(g)": 1.6, "CO(g)": 0.25}, "left_after_its_purge": {"O*": 11}}]}, "simulated_window_up_to_400_°C": {"rev-vdW-DF2": "275 to 400 °C", "r²SCAN+rVV10": "325 to 400 °C", "optB88-vdW": "275 and 350 to 400 °C", "RPBE": "350 to 400 °C", "agreement": "All have one, and share 350 to 400 °C.", "rev-vdW-DF2, if every adsorbate crowds every other": "none", "what the precursor's own deposition leaves of each window if its carbon can also become graphite with no barrier": {"rev-vdW-DF2": "none", "r²SCAN+rVV10": "none", "optB88-vdW": "none", "RPBE": "none"}, "caveat": "Within rev-vdW-DF2's window, a long dose of the precursor by itself favours solid C. It might go on decomposing on that solid, which the model can't show, so a real window may end far lower.", "solids_within_a_cycle": "At 350 °C rev-vdW-DF2 favours solid C after CoCp(CO)2, by 0.97 eV an atom; and Co3O4 after H2O2, by 0.19 eV an atom. The model keeps such atoms on top, for another dose to remove, so a real film may be less pure, or that solid.", "self-limited growth, without the window's other conditions": {"rev-vdW-DF2": "250 to 400 °C", "r²SCAN+rVV10": "275 to 400 °C", "optB88-vdW": "250 to 400 °C", "RPBE": "275 to 400 °C"}}}